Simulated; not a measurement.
{"formula": "AgICl5", "space_group": "P-1", "property": "electric field gradients and quadrupole couplings", "method": {"name": "r²SCAN+rVV10", "program": "dft", "known_error": "In our tests on 74 crystals, none a known magnet or with a U, 83 quadrupole couplings lay typically 10% from the measured ones, but small ones can be far off, and in four salts with nearly degenerate d orbitals Fe's Mössbauer splittings were mostly 1.6 to 3 times too large."}, "notes": ["The gradients are for atoms at rest. Vzz is the tensor's principal value of largest size. A coupling is the size of eQVzz/h, for the isotope's tabulated quadrupole moment Q (Stone, IAEA, INDC(NDS)-0833, 2021). A site's number counts its element's sites in the structure's order.", "Spin–orbit coupling is left out, which can move the gradients at and beside I. In our tests it moved some heavy elements' by next to nothing, and Bi's in Bi₂Se₃ by over half.", "The gradients are those of the magnetic state, whose order, uneven filling of the orbitals or slight distortion can give a site a gradient or an asymmetry that the structure's symmetry forbids. Where it makes a site's atoms differ, the largest is given. An NQR line leaves out the hyperfine field of that order, which would split it.", "The remaining notes are on the crystal's structure and ground state.", "r²SCAN+rVV10 can choose the wrong magnetic order, or give one to a crystal that really has none."], "caution": "Some of these results are doubtful; see the notes after them.", "structure": {"cell": {"a": 7.455, "b": 8.23, "c": 8.119, "alpha": 66.92, "beta": 82.19, "gamma": 106.83}, "sites": [["Ag", "1a", 0, 0, 0], ["Ag", "1g", 0, 0.5, 0.5], ["I", "2i", 0.2757, 0.5485, 0.875], ["Cl", "2i", 0.0365, 0.8265, 0.3039], ["Cl", "2i", 0.2082, 0.4347, 0.2162], ["Cl", "2i", 0.2553, 0.8534, 0.8191], ["Cl", "2i", 0.3363, 0.6407, 0.5237], ["Cl", "2i", 0.3259, 0.2286, 0.9253]], "relaxed_in": "r²SCAN+rVV10", "starting_structure": "a calculated one from the Alexandria database"}, "values": {"sites": {"Ag1": {"Vzz_1e21_V_per_m2": 2.46, "asymmetry": 1.0}, "Ag2": {"Vzz_1e21_V_per_m2": -3.19, "asymmetry": 0.73}, "I": {"Vzz_1e21_V_per_m2": -172, "asymmetry": 0.01, "isotope": "127I", "quadrupole_coupling_size_MHz": 2859, "highest_NQR_line_MHz": 858}, "Cl1": {"Vzz_1e21_V_per_m2": 25.5, "asymmetry": 0.31, "Vzz_axis": "at 20° to its shortest bond (to Ag)", "isotope": "35Cl", "quadrupole_coupling_size_MHz": 50.5, "highest_NQR_line_MHz": 25.6}, "Cl2": {"Vzz_1e21_V_per_m2": 27.6, "asymmetry": 0.16, "Vzz_axis": "towards a neighbouring I", "isotope": "35Cl", "quadrupole_coupling_size_MHz": 54.4, "highest_NQR_line_MHz": 27.3}, "Cl3": {"Vzz_1e21_V_per_m2": 30.8, "asymmetry": 0.14, "Vzz_axis": "towards a neighbouring I", "isotope": "35Cl", "quadrupole_coupling_size_MHz": 60.8, "highest_NQR_line_MHz": 30.5}, "Cl4": {"Vzz_1e21_V_per_m2": -17.7, "asymmetry": 0.83, "Vzz_axis": "at 89° to its shortest bond (to Ag)", "isotope": "35Cl", "quadrupole_coupling_size_MHz": 34.9, "highest_NQR_line_MHz": 19.3}, "Cl5": {"Vzz_1e21_V_per_m2": -17.7, "asymmetry": 0.54, "Vzz_axis": "at 89° to its shortest bond (to Ag)", "isotope": "35Cl", "quadrupole_coupling_size_MHz": 34.9, "highest_NQR_line_MHz": 18.3}}}, "ground_state": {"method": "r²SCAN+rVV10", "program": "dft", "energy_above_hull_meV_per_atom": 40, "magnetic_order": "ferrimagnetic"}, "notes_on_the_results": {"notes": ["By Löwdin's projections, Cl1's p orbital along the axis of Vzz holds 1.57 electrons, and the two across it 1.95 each on average; Cl2's p orbital along the axis of Vzz holds 1.47 electrons, and the two across it 1.95 each on average; Cl3's p orbital along the axis of Vzz holds 1.42 electrons, and the two across it 1.96 each on average. These counts move charge from anions to cations, so they compare only between sites with like neighbours, and to about 0.03 electron. In our tests such counts followed large changes of a gradient, but not always those of about 10%.", "Where the asymmetry is near 1, Vzz's sign and axis say little.", "The remaining notes are on the crystal's structure and ground state.", "The crystal's relaxation moved far from the starting structure.", "In r²SCAN+rVV10, a gap as narrow as this crystal's is often half the real one, or less."]}, "run_times": {"this_property": ["r²SCAN+rVV10 single point with electric field gradients (14 atoms, 96 k-points, spin-polarised): 65 s on 16 vCPUs (Intel Xeon).", "r²SCAN+rVV10 single point (14 atoms, 96 k-points, spin-polarised): 56 s on 16 vCPUs (AMD EPYC).", "Together these used 32 vCPU-minutes."]}}